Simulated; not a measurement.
{"series": "Capture at the (0/-1) level of K_i in α-quartz SiO₂, alone and with a neighbouring defect", "what_changes": "the neighbour", "about": "These values are gathered from the members' own records, and the series may have further members that aren't given here. A pair of members is compared in the methods that have both. The methods disagree on it if two put it in opposite orders, each by more than any stated margin, and it's otherwise too close to tell if one is within that margin. Signs are counted likewise. A percentage is null where the mean size is within the margin. Agreement between methods doesn't show that they're right.", "quantities": [{"quantity": "the level above the valence band, in eV", "methods_and_checks": ["DFT, in supercells of 120 to 224 sites, with the screened hybrid HSE06, r²SCAN with 1/ε∞ of exact exchange (DD-r²SCAN), the middle-range hybrid HISS and plain r²SCAN. Each has its own band edges and its own curves, along the line between the two charges' minima. A small v is a vacancy. HSE06's levels passed their lab check, missing 55 measured ones, mostly in Si, Ge and GaN, by 0.13 eV on average (10% of the gap), while HISS's and r²SCAN's failed it. HSE06's differences within a host missed by 0.14 eV, nearly their own mean size, its only three in oxides were about 0.4 eV too shallow, and no gate oxide or silicon nitride was checked."], "members": [{"member": "C_O–K_i", "note": "Its own record has further notes."}, {"member": "C_Si–K_i", "note": "Its own record has further notes. In C_Si–K_i(0), C has left its site. In C_Si–K_i(-1), C has left its site.", "DD-r²SCAN": 7.87, "HISS": 6.75, "r²SCAN": 4.94}, {"member": "Mg_Si–K_i", "note": "Its own record has further notes.", "r²SCAN": 1.57}, {"member": "S_O–K_i", "note": "0 is never the stable charge. Its own record has further notes. In S_O–K_i(-1), S has left its site.", "DD-r²SCAN": 7.36, "HISS": 6.26, "r²SCAN": 4.68}, {"member": "Sn_Si–K_i", "note": "0 is never the stable charge. Its own record has further notes. In Sn_Si–K_i(0), Sn has left its site. In Sn_Si–K_i(-1), Sn has left its site.", "DD-r²SCAN": 5.58, "HISS": 4.56, "r²SCAN": 3.01}, {"member": "Hf_Si–K_i", "note": "0 is never the stable charge. Its own record has further notes.", "HISS": 6.84, "r²SCAN": 5.12}]}, {"quantity": "the mean of the two charges' relaxation energies, in eV"}, {"quantity": "the classical barrier to capturing an electron, in eV, where the level is in the gap and the curves give one under 2.5", "methods_and_checks": ["DFT, in supercells of 120 to 224 sites, with the screened hybrid HSE06, r²SCAN with 1/ε∞ of exact exchange (DD-r²SCAN), the middle-range hybrid HISS and plain r²SCAN. Each has its own band edges and its own curves, along the line between the two charges' minima. A small v is a vacancy. These missed their lab check: half of 16 in HSE06 were 0.12 to 2.3 eV where the measured activation energy is under 0.09, so a high one doesn't show that the real capture is slow."], "members": [{"member": "C_O–K_i", "note": "Its own record has further notes."}, {"member": "C_Si–K_i", "note": "Its own record has further notes. In C_Si–K_i(0), C has left its site. In C_Si–K_i(-1), C has left its site.", "DD-r²SCAN": 0.05, "HISS": 0.0, "r²SCAN": 0.08}, {"member": "Mg_Si–K_i", "note": "Its own record has further notes. r²SCAN's rests on an extended curve."}, {"member": "S_O–K_i", "note": "0 is never the stable charge. Its own record has further notes. In S_O–K_i(-1), S has left its site.", "HISS": 0.04, "r²SCAN": 0.01}, {"member": "Sn_Si–K_i", "note": "0 is never the stable charge. Its own record has further notes. In Sn_Si–K_i(0), Sn has left its site. In Sn_Si–K_i(-1), Sn has left its site."}, {"member": "Hf_Si–K_i", "note": "0 is never the stable charge. Its own record has further notes. r²SCAN's rests on an extended curve."}]}, {"quantity": "the classical barrier to capturing a hole, in eV, where the level is in the gap and the curves give one under 2.5", "methods_and_checks": ["DFT, in supercells of 120 to 224 sites, with the screened hybrid HSE06, r²SCAN with 1/ε∞ of exact exchange (DD-r²SCAN), the middle-range hybrid HISS and plain r²SCAN. Each has its own band edges and its own curves, along the line between the two charges' minima. A small v is a vacancy. These missed their lab check: half of 16 in HSE06 were 0.12 to 2.3 eV where the measured activation energy is under 0.09, so a high one doesn't show that the real capture is slow."], "members": [{"member": "C_O–K_i", "note": "Its own record has further notes. HSE06's and r²SCAN's rest on an extended curve."}, {"member": "C_Si–K_i", "note": "Its own record has further notes. In C_Si–K_i(0), C has left its site. In C_Si–K_i(-1), C has left its site. HSE06's is over 2.5."}, {"member": "Mg_Si–K_i", "note": "Its own record has further notes. HSE06's is not found, as the level stops moving. In HSE06 the carrier moves to other atoms on the way to the valence band, and the curves follow it."}, {"member": "S_O–K_i", "note": "0 is never the stable charge. Its own record has further notes. In S_O–K_i(-1), S has left its site. HSE06's is not found, as too few points count. In HSE06 the carrier moves to other atoms on the way to the valence band, and the curves follow it."}, {"member": "Sn_Si–K_i", "note": "0 is never the stable charge. Its own record has further notes. In Sn_Si–K_i(0), Sn has left its site. In Sn_Si–K_i(-1), Sn has left its site. HSE06's and r²SCAN's rest on an extended curve."}, {"member": "Hf_Si–K_i", "note": "0 is never the stable charge. Its own record has further notes. HSE06's is over 2.5."}]}]}